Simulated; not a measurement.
{"material": "amorphous Ga₀.₆Lu₀.₄O₁.₅ on 4H-SiC", "family": "amorphous insulators on GaN and silicon carbide", "design": {"channel": "4H-SiC", "host": "Ga", "guest": "Lu", "share": 0.4, "nitrogen": 0}, "what": "one periodic stack of amorphous Ga₀.₆Lu₀.₄O₁.₅ and 4H-SiC(0001), with two interfaces", "formula": "Ga25Lu17C120H24O75Si120", "method": "Quenched from the melt with the learned potential PET-MAD, and partly relaxed in r²SCAN with the channel's inner planes held. The barriers use this stack's line-up, HSE06 edges for the channel, and dielectric-dependent PBE0 edges for the vibrating glass. The channel is two mirrored halves, whose backs are capped with hydrogen and face each other across a gap.", "check_against_measurements": {"summary": "Barriers for holes were compared with 18 photoemission values from three groups, mostly of simple oxides on GaN. A change of insulator within one group's values was 0.63 eV off, against 1.03 eV for predicting no change, but among the metal oxides alone it was hardly better than predicting no change. Barriers for electrons failed the same check (1.6 eV off, no better than no change), and oxynitrides, the interface's own dipole and the other properties are unchecked.", "properties": {"barrier for holes": {"bar": "missed, with an error in a change of 0.63 eV, where 0.5 was allowed and predicting no change gives 1.03", "least_change_taken_as_resolved": "0.65 eV"}}, "failed": {"barrier for electrons": "an error in a change of 1.63 eV, against a bar of 0.50 and 1.60 for predicting no change"}}, "known_limit": "Against 12 measured cases on GaN and SiC, ten of this method's conduction edges were within about 0.8 eV, as often high as low. MgO's was about 3 eV too low, and that of an oxide of Al and Ti 1.5 eV too high. So a change in the barrier for electrons between insulators was no better than predicting none.", "caveats": ["By our own rule, a cell is partly crystallised if its cations' strongest Bragg peak is over half a perfect crystal's. Glassy ones have 0.15 to 0.4 of it, and some lie between.", "The hybrid's gaps of these glasses can miss those of real films by about 2 eV either way. Silica's is 9.9 eV against a measured 8.9 (Afanas'ev and Stesmans, 2000), and MgO's barriers on GaN are 2.3 eV for holes and 0.1 for electrons, against a measured 1.2 and 2.8 (Supardan and colleagues, 2019)."], "quench_ps": 13.8, "partly_crystallised": false, "strongest_bragg_peak_of_the_cations": 0.192, "barriers_ev": {"electrons": -0.411, "holes": 2.37}, "r2scan_gap_at_one_k_point_ev": 2.024, "largest_force_left_ev_angstrom": 0.116, "structure_from_learned_potential": {"lattice_angstrom": [[9.228, 5.328, 0.0], [-9.228, 5.328, 0.0], [0.0, 0.0, 45.133]], "sites_fractional": [["Si", 0.0051, 0.5127, 0.6059], ["Si", 0.1709, 0.8426, 0.6084], ["Si", 0.001, 0.0087, 0.6062], ["Si", 0.1684, 0.3403, 0.6081], ["Si", 0.3364, 0.6735, 0.6084], ["Si", 0.3408, 0.1719, 0.6078], ["Si", 0.5014, 0.5007, 0.6066], ["Si", 0.6686, 0.8421, 0.6054], ["Si", 0.5049, 0.0059, 0.6084], ["Si", 0.6752, 0.339, 0.6058], ["Si", 0.8313, 0.6718, 0.6085], ["Si", 0.8371, 0.1764, 0.6063], ["C", 0.1733, 0.6778, 0.5934], ["C", 0.3376, 0.0047, 0.594], ["C", 0.1718, 0.1733, 0.5943], ["C", 0.335, 0.5049, 0.5943], ["C", 0.5008, 0.8389, 0.5933], ["C", 0.5042, 0.3365, 0.5929], ["C", 0.6666, 0.6716, 0.5934], ["C", 0.8361, 0.0078, 0.5924], ["C", 0.6684, 0.169, 0.5927], ["C", 0.8366, 0.5095, 0.5926], ["C", 0.0011, 0.8387, 0.5947], ["C", 0.0038, 0.3417, 0.5931], ["Si", 0.1683, 0.6691, 0.5516], ["Si", 0.3342, 0.0005, 0.5518], ["Si", 0.1678, 0.168, 0.5518], ["Si", 0.3332, 0.5008, 0.5519], ["Si", 0.4995, 0.8343, 0.5515], ["Si", 0.5004, 0.3335, 0.5513], ["Si", 0.6667, 0.6671, 0.5515], ["Si", 0.8337, 0.0014, 0.5509], ["Si", 0.6664, 0.1664, 0.5512], ["Si", 0.8337, 0.502, 0.5512], ["Si", 0.0001, 0.8337, 0.5519], ["Si", 0.0007, 0.3347, 0.5514], ["C", 0.1667, 0.5, 0.5376], ["C", 0.3333, 0.8333, 0.5376], ["C", 0.1667, 1.0, 0.5376], ["C", 0.3333, 0.3333, 0.5376], ["C", 0.5, 0.6667, 0.5376], ["C", 0.5, 0.1667, 0.5376], ["C", 0.6667, 0.5, 0.5376], ["C", 0.8333, 0.8333, 0.5376], ["C", 0.6667, 1.0, 0.5376], ["C", 0.8333, 0.3333, 0.5376], ["C", 0.0, 0.6667, 0.5376], ["C", 0.0, 0.1667, 0.5376], ["Si", 0.1667, 0.5, 0.4956], ["Si", 0.3333, 0.8333, 0.4956], ["Si", 0.1667, 1.0, 0.4956], ["Si", 0.3333, 0.3333, 0.4956], ["Si", 0.5, 0.6667, 0.4956], ["Si", 0.5, 0.1667, 0.4956], ["Si", 0.6667, 0.5, 0.4956], ["Si", 0.8333, 0.8333, 0.4956], ["Si", 0.6667, 1.0, 0.4956], ["Si", 0.8333, 0.3333, 0.4956], ["Si", 0.0, 0.6667, 0.4956], ["Si", 0.0, 0.1667, 0.4956], ["C", 0.1667, 0.6667, 0.4816], ["C", 0.3333, 0.0, 0.4816], ["C", 0.1667, 0.1667, 0.4816], ["C", 0.3333, 0.5, 0.4816], ["C", 0.5, 0.8333, 0.4816], ["C", 0.5, 0.3333, 0.4816], ["C", 0.6667, 0.6667, 0.4816], ["C", 0.8333, 0.0, 0.4816], ["C", 0.6667, 0.1667, 0.4816], ["C", 0.8333, 0.5, 0.4816], ["C", 0.0, 0.8333, 0.4816], ["C", 0.0, 0.3333, 0.4816], ["Si", 0.1667, 0.6667, 0.4398], ["Si", 0.3333, 0.0, 0.4398], ["Si", 0.1667, 0.1667, 0.4398], ["Si", 0.3333, 0.5, 0.4398], ["Si", 0.5, 0.8333, 0.4398], ["Si", 0.5, 0.3333, 0.4398], ["Si", 0.6667, 0.6667, 0.4398], ["Si", 0.8333, 0.0, 0.4398], ["Si", 0.6667, 0.1667, 0.4398], ["Si", 0.8333, 0.5, 0.4398], ["Si", 0.0, 0.8333, 0.4398], ["Si", 0.0, 0.3333, 0.4398], ["C", 1.0, 0.5, 0.426], ["C", 0.1667, 0.8333, 0.426], ["C", 0.0, 0.0, 0.426], ["C", 0.1667, 0.3333, 0.426], ["C", 0.3333, 0.6667, 0.426], ["C", 0.3333, 0.1667, 0.426], ["C", 0.5, 0.5, 0.426], ["C", 0.6667, 0.8333, 0.426], ["C", 0.5, 1.0, 0.426], ["C", 0.6667, 0.3333, 0.426], ["C", 0.8333, 0.6667, 0.426], ["C", 0.8333, 0.1667, 0.426], ["Si", 1.0, 0.5, 0.384], ["Si", 0.1667, 0.8333, 0.384], ["Si", 0.0, 0.0, 0.384], ["Si", 0.1667, 0.3333, 0.384], ["Si", 0.3333, 0.6667, 0.384], ["Si", 0.3333, 0.1667, 0.384], ["Si", 0.5, 0.5, 0.384], ["Si", 0.6667, 0.8333, 0.384], ["Si", 0.5, 1.0, 0.384], ["Si", 0.6667, 0.3333, 0.384], ["Si", 0.8333, 0.6667, 0.384], ["Si", 0.8333, 0.1667, 0.384], ["C", 0.1667, 0.6667, 0.3701], ["C", 0.3333, 0.0, 0.3701], ["C", 0.1667, 0.1667, 0.3701], ["C", 0.3333, 0.5, 0.3701], ["C", 0.5, 0.8333, 0.3701], ["C", 0.5, 0.3333, 0.3701], ["C", 0.6667, 0.6667, 0.3701], ["C", 0.8333, 0.0, 0.3701], ["C", 0.6667, 0.1667, 0.3701], ["C", 0.8333, 0.5, 0.3701], ["C", 0.0, 0.8333, 0.3701], ["C", 0.0, 0.3333, 0.3701], ["H", 0.1667, 0.6667, 0.3464], ["H", 0.3333, 0.0, 0.3464], ["H", 0.1667, 0.1667, 0.3464], ["H", 0.3333, 0.5, 0.3464], ["H", 0.5, 0.8333, 0.3464], ["H", 0.5, 0.3333, 0.3464], ["H", 0.6667, 0.6667, 0.3464], ["H", 0.8333, 0.0, 0.3464], ["H", 0.6667, 0.1667, 0.3464], ["H", 0.8333, 0.5, 0.3464], ["H", 0.0, 0.8333, 0.3464], ["H", 0.0, 0.3333, 0.3464], ["Si", 0.9917, 0.4971, 0.0004], ["Si", 0.1594, 0.8281, 0.9988], ["Si", 0.0002, 0.9986, 0.9983], ["Si", 0.1664, 0.3379, 0.9992], ["Si", 0.3268, 0.6679, 0.9986], ["Si", 0.3268, 0.1669, 0.9985], ["Si", 0.4926, 0.4968, 0.0053], ["Si", 0.6607, 0.8324, 0.9993], ["Si", 0.4951, 0.0001, 0.9975], ["Si", 0.6573, 0.3319, 0.0026], ["Si", 0.8241, 0.6638, 0.0008], ["Si", 0.8284, 0.1652, 0.9989], ["C", 0.1597, 0.6637, 0.0138], ["C", 0.3272, 0.999, 0.0121], ["C", 0.1623, 0.1677, 0.013], ["C", 0.3276, 0.5023, 0.0149], ["C", 0.4955, 0.834, 0.0129], ["C", 0.4907, 0.3282, 0.0157], ["C", 0.6617, 0.667, 0.015], ["C", 0.8313, 0.9995, 0.0118], ["C", 0.6631, 0.1648, 0.0135], ["C", 0.8279, 0.4998, 0.0146], ["C", 0.9944, 0.8306, 0.0133], ["C", 0.9959, 0.3314, 0.0129], ["Si", 0.1657, 0.6664, 0.0556], ["Si", 0.3323, 0.9999, 0.0548], ["Si", 0.166, 0.1668, 0.0552], ["Si", 0.3317, 0.5007, 0.0563], ["Si", 0.499, 0.8335, 0.0551], ["Si", 0.4978, 0.3313, 0.0568], ["Si", 0.6664, 0.6675, 0.0565], ["Si", 0.8332, 0.0003, 0.055], ["Si", 0.666, 0.1655, 0.0556], ["Si", 0.8331, 0.5005, 0.0562], ["Si", 0.9994, 0.833, 0.0554], ["Si", 0.9994, 0.3327, 0.0554], ["C", 0.1667, 0.5, 0.0696], ["C", 0.3333, 0.8333, 0.0696], ["C", 0.1667, 1.0, 0.0696], ["C", 0.3333, 0.3333, 0.0696], ["C", 0.5, 0.6667, 0.0696], ["C", 0.5, 0.1667, 0.0696], ["C", 0.6667, 0.5, 0.0696], ["C", 0.8333, 0.8333, 0.0696], ["C", 0.6667, 1.0, 0.0696], ["C", 0.8333, 0.3333, 0.0696], ["C", 0.0, 0.6667, 0.0696], ["C", 0.0, 0.1667, 0.0696], ["Si", 0.1667, 0.5, 0.1116], ["Si", 0.3333, 0.8333, 0.1116], ["Si", 0.1667, 1.0, 0.1116], ["Si", 0.3333, 0.3333, 0.1116], ["Si", 0.5, 0.6667, 0.1116], ["Si", 0.5, 0.1667, 0.1116], ["Si", 0.6667, 0.5, 0.1116], ["Si", 0.8333, 0.8333, 0.1116], ["Si", 0.6667, 1.0, 0.1116], ["Si", 0.8333, 0.3333, 0.1116], ["Si", 0.0, 0.6667, 0.1116], ["Si", 0.0, 0.1667, 0.1116], ["C", 0.1667, 0.6667, 0.1256], ["C", 0.3333, 0.0, 0.1256], ["C", 0.1667, 0.1667, 0.1256], ["C", 0.3333, 0.5, 0.1256], ["C", 0.5, 0.8333, 0.1256], ["C", 0.5, 0.3333, 0.1256], ["C", 0.6667, 0.6667, 0.1256], ["C", 0.8333, 0.0, 0.1256], ["C", 0.6667, 0.1667, 0.1256], ["C", 0.8333, 0.5, 0.1256], ["C", 0.0, 0.8333, 0.1256], ["C", 0.0, 0.3333, 0.1256], ["Si", 0.1667, 0.6667, 0.1674], ["Si", 0.3333, 0.0, 0.1674], ["Si", 0.1667, 0.1667, 0.1674], ["Si", 0.3333, 0.5, 0.1674], ["Si", 0.5, 0.8333, 0.1674], ["Si", 0.5, 0.3333, 0.1674], ["Si", 0.6667, 0.6667, 0.1674], ["Si", 0.8333, 0.0, 0.1674], ["Si", 0.6667, 0.1667, 0.1674], ["Si", 0.8333, 0.5, 0.1674], ["Si", 0.0, 0.8333, 0.1674], ["Si", 0.0, 0.3333, 0.1674], ["C", 1.0, 0.5, 0.1812], ["C", 0.1667, 0.8333, 0.1812], ["C", 0.0, 0.0, 0.1812], ["C", 0.1667, 0.3333, 0.1812], ["C", 0.3333, 0.6667, 0.1812], ["C", 0.3333, 0.1667, 0.1812], ["C", 0.5, 0.5, 0.1812], ["C", 0.6667, 0.8333, 0.1812], ["C", 0.5, 1.0, 0.1812], ["C", 0.6667, 0.3333, 0.1812], ["C", 0.8333, 0.6667, 0.1812], ["C", 0.8333, 0.1667, 0.1812], ["Si", 1.0, 0.5, 0.2232], ["Si", 0.1667, 0.8333, 0.2232], ["Si", 0.0, 0.0, 0.2232], ["Si", 0.1667, 0.3333, 0.2232], ["Si", 0.3333, 0.6667, 0.2232], ["Si", 0.3333, 0.1667, 0.2232], ["Si", 0.5, 0.5, 0.2232], ["Si", 0.6667, 0.8333, 0.2232], ["Si", 0.5, 1.0, 0.2232], ["Si", 0.6667, 0.3333, 0.2232], ["Si", 0.8333, 0.6667, 0.2232], ["Si", 0.8333, 0.1667, 0.2232], ["C", 0.1667, 0.6667, 0.2371], ["C", 0.3333, 0.0, 0.2371], ["C", 0.1667, 0.1667, 0.2371], ["C", 0.3333, 0.5, 0.2371], ["C", 0.5, 0.8333, 0.2371], ["C", 0.5, 0.3333, 0.2371], ["C", 0.6667, 0.6667, 0.2371], ["C", 0.8333, 0.0, 0.2371], ["C", 0.6667, 0.1667, 0.2371], ["C", 0.8333, 0.5, 0.2371], ["C", 0.0, 0.8333, 0.2371], ["C", 0.0, 0.3333, 0.2371], ["H", 0.1667, 0.6667, 0.2608], ["H", 0.3333, 0.0, 0.2608], ["H", 0.1667, 0.1667, 0.2608], ["H", 0.3333, 0.5, 0.2608], ["H", 0.5, 0.8333, 0.2608], ["H", 0.5, 0.3333, 0.2608], ["H", 0.6667, 0.6667, 0.2608], ["H", 0.8333, 0.0, 0.2608], ["H", 0.6667, 0.1667, 0.2608], ["H", 0.8333, 0.5, 0.2608], ["H", 0.0, 0.8333, 0.2608], ["H", 0.0, 0.3333, 0.2608], ["Ga", 0.957, 0.3303, 0.781], ["Lu", 0.6167, 0.6785, 0.67], ["Lu", 0.5565, 0.6625, 0.8151], ["O", 0.3216, 0.8681, 0.6988], ["Ga", 0.6174, 0.6127, 0.8821], ["O", 0.2484, 0.9374, 0.8102], ["Lu", 0.9855, 0.6918, 0.8013], ["Ga", 0.7457, 0.3649, 0.8215], ["Ga", 0.3263, 0.8285, 0.7934], ["Lu", 0.1752, 0.9238, 0.8607], ["O", 0.0117, 0.9898, 0.9621], ["O", 0.3859, 0.7103, 0.8133], ["O", 0.1619, 0.3401, 0.6449], ["O", 0.9697, 0.4819, 0.8066], ["O", 0.796, 0.6421, 0.8938], ["O", 0.5167, 0.5546, 0.9169], ["Lu", 0.9372, 0.4011, 0.6752], ["O", 0.5508, 0.2444, 0.8351], ["O", 0.2165, 0.1334, 0.8577], ["O", 0.4895, 0.9991, 0.9618], ["O", 0.2003, 0.4225, 0.8482], ["O", 0.6679, 0.857, 0.6415], ["O", 0.359, 0.1703, 0.6442], ["O", 0.1215, 0.5873, 0.7008], ["Lu", 0.5119, 0.1011, 0.7404], ["O", 0.5183, 0.5083, 0.8504], ["Ga", 0.1564, 0.5304, 0.8244], ["O", 0.2894, 0.064, 0.7485], ["Lu", 0.3909, 0.7825, 0.8633], ["O", 0.8187, 0.3764, 0.8585], ["O", 0.7151, 0.0559, 0.8983], ["O", 0.1744, 0.7457, 0.7653], ["O", 0.1862, 0.3588, 0.9627], ["Lu", 0.7182, 0.0215, 0.6738], ["Ga", 0.789, 0.439, 0.7345], ["O", 0.1484, 0.8132, 0.9626], ["Ga", 0.8477, 0.4955, 0.8896], ["O", 0.9655, 0.0368, 0.908], ["Lu", 0.3873, 0.2979, 0.8336], ["O", 0.015, 0.6069, 0.9104], ["O", 0.3145, 0.3585, 0.7354], ["Ga", 0.7411, 0.9717, 0.8653], ["O", 0.0007, 0.3145, 0.9092], ["Ga", 0.4714, 0.549, 0.7268], ["O", 0.7644, 0.2234, 0.7976], ["O", 0.6603, 0.8219, 0.963], ["O", 0.7658, 0.4071, 0.6955], ["Ga", 0.1862, 0.0216, 0.7828], ["O", 0.5037, 0.9674, 0.7774], ["O", 0.3114, 0.6954, 0.9044], ["Ga", 0.631, 0.652, 0.9484], ["Ga", 0.2601, 0.3506, 0.776], ["Ga", 0.6302, 0.4903, 0.7743], ["O", 0.1729, 0.7055, 0.8403], ["Ga", 0.3548, 0.3653, 0.9431], ["O", 0.6156, 0.7735, 0.8633], ["Ga", 0.8677, 0.1784, 0.731], ["O", 0.9718, 0.4801, 0.9637], ["O", 0.0166, 0.5364, 0.6409], ["O", 0.2518, 0.2644, 0.9113], ["O", 0.9669, 0.8279, 0.8356], ["O", 0.7253, 0.8868, 0.8015], ["Ga", 0.074, 0.1817, 0.6681], ["O", 0.6066, 0.6467, 0.7573], ["Ga", 0.792, 0.3331, 0.9474], ["Ga", 0.3001, 0.6887, 0.6825], ["O", 0.8027, 0.6588, 0.9637], ["O", 0.6043, 0.001, 0.8429], ["Ga", 0.9135, 0.9458, 0.8159], ["O", 0.9434, 0.2027, 0.6927], ["Lu", 0.3317, 0.8742, 0.9306], ["O", 0.3481, 0.6791, 0.6445], ["O", 0.7399, 0.533, 0.8088], ["O", 0.5922, 0.5207, 0.7025], ["Lu", 0.6078, 0.1656, 0.8753], ["O", 0.8222, 0.1753, 0.961], ["O", 0.3196, 0.1832, 0.9616], ["O", 0.4457, 0.6692, 0.7011], ["O", 0.448, 0.4442, 0.7931], ["O", 0.3934, 0.9687, 0.8821], ["O", 0.0125, 0.7945, 0.7154], ["Lu", 0.9709, 0.761, 0.9301], ["O", 0.3106, 0.6686, 0.963], ["Lu", 0.1473, 0.5183, 0.9301], ["O", 0.9464, 0.1565, 0.7641], ["Lu", 0.9871, 0.8531, 0.6723], ["O", 0.1382, 0.0916, 0.6931], ["Ga", 0.352, 0.0085, 0.6667], ["O", 0.719, 0.3291, 0.9112], ["O", 0.6481, 0.3354, 0.9672], ["Ga", 0.1412, 0.0835, 0.9301], ["O", 0.6967, 0.3404, 0.641], ["O", 0.9931, 0.0188, 0.6429], ["O", 0.9836, 0.8994, 0.779], ["O", 0.8362, 0.6037, 0.7557], ["O", 0.6069, 0.3269, 0.7537], ["Ga", 0.8747, 0.1295, 0.9236], ["Ga", 0.1507, 0.7469, 0.7247], ["O", 0.1601, 0.9363, 0.9108], ["Lu", 0.5635, 0.354, 0.6718], ["O", 0.1622, 0.4422, 0.7853], ["Ga", 0.6609, 0.0252, 0.8035], ["O", 0.6775, 0.0808, 0.7173], ["O", 0.1767, 0.8663, 0.6457], ["O", 0.4327, 0.1616, 0.6985], ["O", 0.9105, 0.3676, 0.7422], ["O", 0.9122, 0.072, 0.8444], ["O", 0.7961, 0.8606, 0.6959], ["O", 0.5085, 0.0082, 0.6461], ["O", 0.4931, 0.4925, 0.969], ["Ga", 0.2854, 0.1804, 0.719], ["O", 0.2085, 0.1889, 0.7978], ["Lu", 0.0945, 0.2336, 0.8744], ["Lu", 0.8401, 0.7979, 0.7403], ["O", 0.5077, 0.4901, 0.6428], ["O", 0.8209, 0.6849, 0.6451], ["O", 0.8403, 0.1851, 0.6426]]}, "structure_after_r2scan": {"lattice_angstrom": [[9.228, 5.328, 0.0], [-9.228, 5.328, 0.0], [0.0, 0.0, 45.133]], "sites_fractional": [["Si", 0.0047, 0.5091, 0.6066], ["Si", 0.1734, 0.8391, 0.6082], ["Si", 0.0021, 0.0035, 0.6065], ["Si", 0.1683, 0.3366, 0.6087], ["Si", 0.3375, 0.67, 0.6091], ["Si", 0.3423, 0.1699, 0.608], ["Si", 0.5033, 0.4976, 0.6078], ["Si", 0.6696, 0.8391, 0.6065], ["Si", 0.5065, 0.0042, 0.6073], ["Si", 0.6749, 0.3366, 0.6049], ["Si", 0.8342, 0.6689, 0.6083], ["Si", 0.8389, 0.1755, 0.6058], ["C", 0.1739, 0.6738, 0.5939], ["C", 0.3386, 0.0028, 0.5938], ["C", 0.1721, 0.1705, 0.5948], ["C", 0.3362, 0.5018, 0.5951], ["C", 0.5022, 0.8361, 0.5937], ["C", 0.5041, 0.3347, 0.5927], ["C", 0.668, 0.6696, 0.5941], ["C", 0.8369, 0.0049, 0.593], ["C", 0.6697, 0.1671, 0.592], ["C", 0.8379, 0.507, 0.5924], ["C", 0.0036, 0.8359, 0.5945], ["C", 0.0057, 0.3404, 0.5931], ["Si", 0.1683, 0.6683, 0.5518], ["Si", 0.3343, 0.0002, 0.5516], ["Si", 0.168, 0.1677, 0.552], ["Si", 0.3334, 0.5001, 0.5523], ["Si", 0.4998, 0.8336, 0.5516], ["Si", 0.5002, 0.3333, 0.5513], ["Si", 0.6666, 0.6667, 0.5518], ["Si", 0.8337, 0.0007, 0.5512], ["Si", 0.6667, 0.166, 0.5509], ["Si", 0.8342, 0.5018, 0.5512], ["Si", 0.0006, 0.8331, 0.5519], ["Si", 0.0012, 0.3347, 0.5514], ["C", 0.1667, 0.5, 0.5376], ["C", 0.3333, 0.8333, 0.5376], ["C", 0.1667, 1.0, 0.5376], ["C", 0.3333, 0.3333, 0.5376], ["C", 0.5, 0.6667, 0.5376], ["C", 0.5, 0.1667, 0.5376], ["C", 0.6667, 0.5, 0.5376], ["C", 0.8333, 0.8333, 0.5376], ["C", 0.6667, 1.0, 0.5376], ["C", 0.8333, 0.3333, 0.5376], ["C", 0.0, 0.6667, 0.5376], ["C", 0.0, 0.1667, 0.5376], ["Si", 0.1667, 0.5, 0.4956], ["Si", 0.3333, 0.8333, 0.4956], ["Si", 0.1667, 1.0, 0.4956], ["Si", 0.3333, 0.3333, 0.4956], ["Si", 0.5, 0.6667, 0.4956], ["Si", 0.5, 0.1667, 0.4956], ["Si", 0.6667, 0.5, 0.4956], ["Si", 0.8333, 0.8333, 0.4956], ["Si", 0.6667, 1.0, 0.4956], ["Si", 0.8333, 0.3333, 0.4956], ["Si", 0.0, 0.6667, 0.4956], ["Si", 0.0, 0.1667, 0.4956], ["C", 0.1667, 0.6667, 0.4816], ["C", 0.3333, 0.0, 0.4816], ["C", 0.1667, 0.1667, 0.4816], ["C", 0.3333, 0.5, 0.4816], ["C", 0.5, 0.8333, 0.4816], ["C", 0.5, 0.3333, 0.4816], ["C", 0.6667, 0.6667, 0.4816], ["C", 0.8333, 0.0, 0.4816], ["C", 0.6667, 0.1667, 0.4816], ["C", 0.8333, 0.5, 0.4816], ["C", 0.0, 0.8333, 0.4816], ["C", 0.0, 0.3333, 0.4816], ["Si", 0.1667, 0.6667, 0.4398], ["Si", 0.3333, 0.0, 0.4398], ["Si", 0.1667, 0.1667, 0.4398], ["Si", 0.3333, 0.5, 0.4398], ["Si", 0.5, 0.8333, 0.4398], ["Si", 0.5, 0.3333, 0.4398], ["Si", 0.6667, 0.6667, 0.4398], ["Si", 0.8333, 0.0, 0.4398], ["Si", 0.6667, 0.1667, 0.4398], ["Si", 0.8333, 0.5, 0.4398], ["Si", 0.0, 0.8333, 0.4398], ["Si", 0.0, 0.3333, 0.4398], ["C", 1.0, 0.5, 0.426], ["C", 0.1667, 0.8333, 0.426], ["C", 0.0, 0.0, 0.426], ["C", 0.1667, 0.3333, 0.426], ["C", 0.3333, 0.6667, 0.426], ["C", 0.3333, 0.1667, 0.426], ["C", 0.5, 0.5, 0.426], ["C", 0.6667, 0.8333, 0.426], ["C", 0.5, 1.0, 0.426], ["C", 0.6667, 0.3333, 0.426], ["C", 0.8333, 0.6667, 0.426], ["C", 0.8333, 0.1667, 0.426], ["Si", 1.0, 0.5, 0.384], ["Si", 0.1667, 0.8333, 0.384], ["Si", 0.0, 0.0, 0.384], ["Si", 0.1667, 0.3333, 0.384], ["Si", 0.3333, 0.6667, 0.384], ["Si", 0.3333, 0.1667, 0.384], ["Si", 0.5, 0.5, 0.384], ["Si", 0.6667, 0.8333, 0.384], ["Si", 0.5, 1.0, 0.384], ["Si", 0.6667, 0.3333, 0.384], ["Si", 0.8333, 0.6667, 0.384], ["Si", 0.8333, 0.1667, 0.384], ["C", 0.1667, 0.6667, 0.3701], ["C", 0.3333, 0.0, 0.3701], ["C", 0.1667, 0.1667, 0.3701], ["C", 0.3333, 0.5, 0.3701], ["C", 0.5, 0.8333, 0.3701], ["C", 0.5, 0.3333, 0.3701], ["C", 0.6667, 0.6667, 0.3701], ["C", 0.8333, 0.0, 0.3701], ["C", 0.6667, 0.1667, 0.3701], ["C", 0.8333, 0.5, 0.3701], ["C", 0.0, 0.8333, 0.3701], ["C", 0.0, 0.3333, 0.3701], ["H", 0.1667, 0.6667, 0.3464], ["H", 0.3333, 0.0, 0.3464], ["H", 0.1667, 0.1667, 0.3464], ["H", 0.3333, 0.5, 0.3464], ["H", 0.5, 0.8333, 0.3464], ["H", 0.5, 0.3333, 0.3464], ["H", 0.6667, 0.6667, 0.3464], ["H", 0.8333, 0.0, 0.3464], ["H", 0.6667, 0.1667, 0.3464], ["H", 0.8333, 0.5, 0.3464], ["H", 0.0, 0.8333, 0.3464], ["H", 0.0, 0.3333, 0.3464], ["Si", 0.9922, 0.4927, 0.9998], ["Si", 0.1591, 0.8244, 0.9989], ["Si", 0.0005, 0.9988, 0.9986], ["Si", 0.1683, 0.3336, 0.9997], ["Si", 0.3264, 0.6637, 0.999], ["Si", 0.3275, 0.161, 0.9997], ["Si", 0.4934, 0.4937, 0.0048], ["Si", 0.6602, 0.8281, 0.9991], ["Si", 0.495, 0.9956, 0.9977], ["Si", 0.6587, 0.3296, 0.0016], ["Si", 0.8261, 0.6626, 0.0001], ["Si", 0.8291, 0.1598, 0.9994], ["C", 0.1593, 0.66, 0.0137], ["C", 0.3275, 0.9943, 0.0126], ["C", 0.1638, 0.1649, 0.0137], ["C", 0.329, 0.4995, 0.015], ["C", 0.4956, 0.8303, 0.0129], ["C", 0.4927, 0.3259, 0.0155], ["C", 0.6624, 0.6636, 0.0147], ["C", 0.8304, 0.9951, 0.0123], ["C", 0.6635, 0.1623, 0.0132], ["C", 0.829, 0.4977, 0.0139], ["C", 0.9953, 0.8298, 0.0128], ["C", 0.997, 0.3279, 0.0128], ["Si", 0.1652, 0.6654, 0.0555], ["Si", 0.3322, 0.9987, 0.055], ["Si", 0.1661, 0.1663, 0.0555], ["Si", 0.332, 0.5003, 0.0562], ["Si", 0.4991, 0.8328, 0.055], ["Si", 0.4983, 0.3311, 0.0566], ["Si", 0.6664, 0.6668, 0.0562], ["Si", 0.8329, 0.9994, 0.0551], ["Si", 0.666, 0.1652, 0.0553], ["Si", 0.8332, 0.5003, 0.0558], ["Si", 0.9994, 0.8327, 0.0552], ["Si", 0.9997, 0.3322, 0.0553], ["C", 0.1667, 0.5, 0.0696], ["C", 0.3333, 0.8333, 0.0696], ["C", 0.1667, 1.0, 0.0696], ["C", 0.3333, 0.3333, 0.0696], ["C", 0.5, 0.6667, 0.0696], ["C", 0.5, 0.1667, 0.0696], ["C", 0.6667, 0.5, 0.0696], ["C", 0.8333, 0.8333, 0.0696], ["C", 0.6667, 1.0, 0.0696], ["C", 0.8333, 0.3333, 0.0696], ["C", 0.0, 0.6667, 0.0696], ["C", 0.0, 0.1667, 0.0696], ["Si", 0.1667, 0.5, 0.1116], ["Si", 0.3333, 0.8333, 0.1116], ["Si", 0.1667, 1.0, 0.1116], ["Si", 0.3333, 0.3333, 0.1116], ["Si", 0.5, 0.6667, 0.1116], ["Si", 0.5, 0.1667, 0.1116], ["Si", 0.6667, 0.5, 0.1116], ["Si", 0.8333, 0.8333, 0.1116], ["Si", 0.6667, 1.0, 0.1116], ["Si", 0.8333, 0.3333, 0.1116], ["Si", 0.0, 0.6667, 0.1116], ["Si", 0.0, 0.1667, 0.1116], ["C", 0.1667, 0.6667, 0.1256], ["C", 0.3333, 0.0, 0.1256], ["C", 0.1667, 0.1667, 0.1256], ["C", 0.3333, 0.5, 0.1256], ["C", 0.5, 0.8333, 0.1256], ["C", 0.5, 0.3333, 0.1256], ["C", 0.6667, 0.6667, 0.1256], ["C", 0.8333, 0.0, 0.1256], ["C", 0.6667, 0.1667, 0.1256], ["C", 0.8333, 0.5, 0.1256], ["C", 0.0, 0.8333, 0.1256], ["C", 0.0, 0.3333, 0.1256], ["Si", 0.1667, 0.6667, 0.1674], ["Si", 0.3333, 0.0, 0.1674], ["Si", 0.1667, 0.1667, 0.1674], ["Si", 0.3333, 0.5, 0.1674], ["Si", 0.5, 0.8333, 0.1674], ["Si", 0.5, 0.3333, 0.1674], ["Si", 0.6667, 0.6667, 0.1674], ["Si", 0.8333, 0.0, 0.1674], ["Si", 0.6667, 0.1667, 0.1674], ["Si", 0.8333, 0.5, 0.1674], ["Si", 0.0, 0.8333, 0.1674], ["Si", 0.0, 0.3333, 0.1674], ["C", 1.0, 0.5, 0.1812], ["C", 0.1667, 0.8333, 0.1812], ["C", 0.0, 0.0, 0.1812], ["C", 0.1667, 0.3333, 0.1812], ["C", 0.3333, 0.6667, 0.1812], ["C", 0.3333, 0.1667, 0.1812], ["C", 0.5, 0.5, 0.1812], ["C", 0.6667, 0.8333, 0.1812], ["C", 0.5, 1.0, 0.1812], ["C", 0.6667, 0.3333, 0.1812], ["C", 0.8333, 0.6667, 0.1812], ["C", 0.8333, 0.1667, 0.1812], ["Si", 1.0, 0.5, 0.2232], ["Si", 0.1667, 0.8333, 0.2232], ["Si", 0.0, 0.0, 0.2232], ["Si", 0.1667, 0.3333, 0.2232], ["Si", 0.3333, 0.6667, 0.2232], ["Si", 0.3333, 0.1667, 0.2232], ["Si", 0.5, 0.5, 0.2232], ["Si", 0.6667, 0.8333, 0.2232], ["Si", 0.5, 1.0, 0.2232], ["Si", 0.6667, 0.3333, 0.2232], ["Si", 0.8333, 0.6667, 0.2232], ["Si", 0.8333, 0.1667, 0.2232], ["C", 0.1667, 0.6667, 0.2371], ["C", 0.3333, 0.0, 0.2371], ["C", 0.1667, 0.1667, 0.2371], ["C", 0.3333, 0.5, 0.2371], ["C", 0.5, 0.8333, 0.2371], ["C", 0.5, 0.3333, 0.2371], ["C", 0.6667, 0.6667, 0.2371], ["C", 0.8333, 0.0, 0.2371], ["C", 0.6667, 0.1667, 0.2371], ["C", 0.8333, 0.5, 0.2371], ["C", 0.0, 0.8333, 0.2371], ["C", 0.0, 0.3333, 0.2371], ["H", 0.1667, 0.6667, 0.2608], ["H", 0.3333, 0.0, 0.2608], ["H", 0.1667, 0.1667, 0.2608], ["H", 0.3333, 0.5, 0.2608], ["H", 0.5, 0.8333, 0.2608], ["H", 0.5, 0.3333, 0.2608], ["H", 0.6667, 0.6667, 0.2608], ["H", 0.8333, 0.0, 0.2608], ["H", 0.6667, 0.1667, 0.2608], ["H", 0.8333, 0.5, 0.2608], ["H", 0.0, 0.8333, 0.2608], ["H", 0.0, 0.3333, 0.2608], ["Ga", 0.9724, 0.2913, 0.7799], ["Lu", 0.6405, 0.6739, 0.6711], ["Lu", 0.5688, 0.6211, 0.8146], ["O", 0.3405, 0.8537, 0.7011], ["Ga", 0.6232, 0.5683, 0.8813], ["O", 0.2914, 0.9462, 0.8122], ["Lu", 0.9893, 0.6501, 0.8009], ["Ga", 0.7676, 0.3242, 0.8213], ["Ga", 0.3342, 0.8012, 0.7983], ["Lu", 0.1939, 0.9015, 0.8605], ["O", 0.0106, 0.0057, 0.9622], ["O", 0.4002, 0.6697, 0.8139], ["O", 0.1566, 0.3303, 0.6459], ["O", 0.9833, 0.4448, 0.8055], ["O", 0.8028, 0.5983, 0.8921], ["O", 0.5285, 0.5402, 0.9162], ["Lu", 0.9698, 0.3912, 0.6759], ["O", 0.5749, 0.205, 0.8355], ["O", 0.2354, 0.1115, 0.8589], ["O", 0.4877, 0.9894, 0.9619], ["O", 0.2043, 0.4106, 0.8522], ["O", 0.6705, 0.8515, 0.6433], ["O", 0.3617, 0.1661, 0.6445], ["O", 0.144, 0.5698, 0.703], ["Lu", 0.5108, 0.0505, 0.7404], ["O", 0.5211, 0.4604, 0.85], ["Ga", 0.175, 0.5018, 0.8222], ["O", 0.2951, 0.0324, 0.7481], ["Lu", 0.4073, 0.7437, 0.8643], ["O", 0.8396, 0.3354, 0.8584], ["O", 0.7257, 0.0166, 0.8996], ["O", 0.1873, 0.7299, 0.7678], ["O", 0.1929, 0.3515, 0.9632], ["Lu", 0.7079, 0.0276, 0.6709], ["Ga", 0.7955, 0.3932, 0.7332], ["O", 0.147, 0.8073, 0.9627], ["Ga", 0.8608, 0.4573, 0.8881], ["O", 0.9713, 0.0043, 0.9068], ["Lu", 0.407, 0.2489, 0.8314], ["O", 0.0287, 0.5798, 0.9081], ["O", 0.332, 0.3323, 0.7349], ["Ga", 0.7599, 0.9333, 0.8671], ["O", 0.0093, 0.2813, 0.9105], ["Ga", 0.489, 0.5252, 0.7274], ["O", 0.7852, 0.1808, 0.7981], ["O", 0.6581, 0.8145, 0.9627], ["O", 0.773, 0.3589, 0.6941], ["Ga", 0.1956, 0.9846, 0.7829], ["O", 0.5115, 0.9289, 0.7791], ["O", 0.3218, 0.6659, 0.9051], ["Ga", 0.6322, 0.6465, 0.9476], ["Ga", 0.2732, 0.3118, 0.7755], ["Ga", 0.6419, 0.4462, 0.7737], ["O", 0.194, 0.6889, 0.8337], ["Ga", 0.3561, 0.3437, 0.9445], ["O", 0.6317, 0.7344, 0.8631], ["Ga", 0.8776, 0.1394, 0.7296], ["O", 0.9722, 0.4706, 0.9628], ["O", 0.0127, 0.5275, 0.6419], ["O", 0.2577, 0.24, 0.9125], ["O", 0.9859, 0.7956, 0.8354], ["O", 0.7387, 0.8482, 0.8016], ["Ga", 0.0842, 0.1646, 0.6676], ["O", 0.6174, 0.609, 0.7594], ["Ga", 0.791, 0.312, 0.9477], ["Ga", 0.3216, 0.6776, 0.6844], ["O", 0.8084, 0.6607, 0.9627], ["O", 0.6209, 0.9611, 0.8442], ["Ga", 0.9266, 0.9106, 0.8161], ["O", 0.9466, 0.1752, 0.6911], ["Lu", 0.3347, 0.8462, 0.9318], ["O", 0.3492, 0.6753, 0.6452], ["O", 0.7512, 0.4895, 0.8086], ["O", 0.6186, 0.5092, 0.7032], ["Lu", 0.6215, 0.1248, 0.876], ["O", 0.8243, 0.1609, 0.9614], ["O", 0.3223, 0.1687, 0.9629], ["O", 0.4604, 0.6459, 0.7021], ["O", 0.4601, 0.3977, 0.7926], ["O", 0.4028, 0.9323, 0.8818], ["O", 0.0285, 0.7695, 0.7158], ["Lu", 0.9726, 0.7244, 0.9279], ["O", 0.3076, 0.6607, 0.9631], ["Lu", 0.1522, 0.4908, 0.93], ["O", 0.9682, 0.123, 0.7616], ["Lu", 0.9972, 0.8389, 0.6737], ["O", 0.1502, 0.0733, 0.6924], ["Ga", 0.3551, 0.0003, 0.666], ["O", 0.7278, 0.2958, 0.9103], ["O", 0.653, 0.3318, 0.9659], ["Ga", 0.1448, 0.0563, 0.9304], ["O", 0.6924, 0.3334, 0.6397], ["O", 0.997, 0.004, 0.6432], ["O", 0.9944, 0.859, 0.7795], ["O", 0.8431, 0.5593, 0.7546], ["O", 0.6153, 0.2814, 0.753], ["Ga", 0.885, 0.0981, 0.9258], ["Ga", 0.1674, 0.728, 0.7267], ["O", 0.1654, 0.9091, 0.9108], ["Lu", 0.5692, 0.3388, 0.6722], ["O", 0.177, 0.4041, 0.7855], ["Ga", 0.671, 0.9834, 0.8043], ["O", 0.6839, 0.0436, 0.7182], ["O", 0.1844, 0.8597, 0.6458], ["O", 0.4415, 0.1386, 0.6981], ["O", 0.9222, 0.3292, 0.7418], ["O", 0.928, 0.036, 0.8451], ["O", 0.8159, 0.8313, 0.6987], ["O", 0.5127, 0.0064, 0.6452], ["O", 0.4933, 0.4873, 0.9684], ["Ga", 0.2946, 0.1518, 0.7192], ["O", 0.2108, 0.1506, 0.7979], ["Lu", 0.1091, 0.2099, 0.8743], ["Lu", 0.8487, 0.7586, 0.7409], ["O", 0.514, 0.485, 0.644], ["O", 0.829, 0.6805, 0.6449], ["O", 0.8444, 0.187, 0.6419]]}, "definitions": "The barrier for holes is the channel's valence edge less the insulator's, and that for electrons is the insulator's conduction edge less the channel's. By our own rule, the glass's valence edge passes over one filled level for every 20 anions, which in oxides usually puts it 0.2 to 0.7 eV under the highest, and with nitrogen can put it further. Its conduction edge passes over up to as many empty levels that are spread over fewer than ten atoms.", "run_times": ["r²SCAN and HSE06 on the channel's crystal (8 atoms): 8 s on 16 vCPUs (Intel Xeon).", "melt, quench and vibrations of the glass with PET-MAD, 6 runs (115 atoms): 1,586 to 1,708 s each on 4 vCPUs (AMD EPYC, Intel Xeon).", "r²SCAN relaxation of the glass in the DFT code, 6 runs (115 atoms): 341 to 1,049 s each on 16 vCPUs (Intel Xeon).", "levels of the glass in the DFT code, once with HSE06 and twice with dielectric-dependent PBE0, 6 runs (115 atoms): 651 to 1,281 s each on 16 vCPUs (Intel Xeon).", "melt and quench of the insulator on the channel with PET-MAD, 10 runs (285 atoms): 728 to 1,676 s each on 16 vCPUs (AMD EPYC, Intel Xeon).", "r²SCAN relaxation of the stack in the DFT code, 10 runs (381 atoms): 230 to 863 s each on 16 vCPUs (Intel Xeon)."]}